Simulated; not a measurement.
{"formula": "Mg6SeS5", "space_group": "C2/m", "property": "Seebeck coefficient against doping and temperature", "of": {"carriers": "electrons"}, "method": {"name": "Boltzmann equation at a constant relaxation time, on HSE06's bands with spin–orbit coupling, as our own script fitted them to its levels and r²SCAN's", "program": "The DFT code and BoltzTraP2 26.3.1"}, "notes": ["BoltzTraP2 interpolated the bands from 544 k-points that symmetry leaves distinct, and misses further points near the edges by about 1 meV.", "Each mass is that of one parabolic band with as many electrons and the same conductivity or Seebeck coefficient.", "The values without an axis are for grains of all orientations side by side. In so low a symmetry the axes are the conductivity's principal ones, which are found anew at each doping and temperature.", "While one sign of carrier conducts, the coefficient depends on how the relaxation time changes with energy, and not on its length. The second set of values has scattering in proportion to the density of states, which in doped crystals missed measurements by more, nearly always falling short, and sometimes had the wrong sign.", "The highest power factor is sought among the dopings of 10¹⁷ to 10²¹ per cm³ that give the coefficient the carriers' own sign, and leave the Fermi level within 0.5 eV of the gap.", "Doping only moves the Fermi level in the static crystal's bands, which is crude at 10²¹ per cm³. Phonon drag and polarons are left out, and whether the crystal can be so doped or so heated isn't calculated.", "The remaining notes are on the crystal's structure and ground state.", "The gap in r²SCAN is typically 20 to 30% too narrow, by our tests."], "caution": "Some of these results are doubtful; see the notes after them.", "values": {"net_doping_per_cm3": [1e+18, 1e+19, 1e+20, 1e+21], "seebeck_coefficient_microvolt_per_K": {"300 K": [-449, -255, -93, -25], "600 K": [-539, -342, -159, -48], "900 K": [-593, -396, -207, -69]}, "seebeck_coefficient_with_scattering_by_density_of_states_microvolt_per_K": {"300 K": [-400, -210, -63, -14], "600 K": [-489, -294, -117, -26], "900 K": [-542, -345, -159, -38]}, "seebeck_coefficient_by_axis_microvolt_per_K": {"best conducting": {"300 K": [-448, -255, -93, -26], "600 K": [-539, -342, -159, -48], "900 K": [-593, -395, -206, -67]}, "second": {"300 K": [-449, -255, -93, -25], "600 K": [-539, -342, -160, -48], "900 K": [-593, -396, -206, -69]}, "third": {"300 K": [-449, -255, -91, -23], "600 K": [-538, -342, -159, -47], "900 K": [-594, -396, -208, -70]}}, "conductivity_over_relaxation_time_1e18_per_ohm_m_s": {"300 K": [0.084, 0.84, 8.1, 70], "600 K": [0.081, 0.81, 7.9, 70], "900 K": [0.079, 0.79, 7.7, 69]}, "conductivity_over_relaxation_time_by_axis_1e18_per_ohm_m_s": {"best conducting": {"300 K": [0.085, 0.84, 8.2, 74], "600 K": [0.082, 0.82, 8.0, 73], "900 K": [0.079, 0.79, 7.8, 71]}, "second": {"300 K": [0.084, 0.84, 8.1, 69], "600 K": [0.081, 0.81, 8.0, 69], "900 K": [0.079, 0.79, 7.7, 69]}, "third": {"300 K": [0.084, 0.84, 8.1, 68], "600 K": [0.081, 0.81, 7.9, 68], "900 K": [0.078, 0.78, 7.7, 68]}}, "fermi_level_above_the_conduction_band_bottom_eV": {"300 K": [-0.07, 0.0, 0.1, 0.46], "600 K": [-0.19, -0.07, 0.08, 0.46], "900 K": [-0.34, -0.16, 0.05, 0.45]}, "conductivity_mass_in_electron_masses": {"300 K": [0.34, 0.34, 0.35, 0.4], "600 K": [0.35, 0.35, 0.36, 0.4], "900 K": [0.36, 0.36, 0.36, 0.41]}, "seebeck_mass_in_electron_masses": {"300 K": [0.71, 0.71, 0.71, 0.82], "600 K": [0.71, 0.71, 0.72, 0.81], "900 K": [0.72, 0.72, 0.73, 0.78]}, "highest_power_factor_over_relaxation_time_1e10_W_per_m_K2_s": {"300 K": 7.4, "600 K": 20, "900 K": 38}, "doping_at_that_power_factor_per_cm3": {"300 K": 5e+19, "600 K": 2e+20, "900 K": 3e+20}, "seebeck_coefficient_at_that_power_factor_microvolt_per_K": {"300 K": -136, "600 K": -131, "900 K": -127}, "gap_of_these_bands_eV": 3.47}, "structure": {"cell": {"a": 6.43, "b": 11.138, "c": 6.428, "beta": 109.47}, "sites": [["Mg", "4i", 0.2568, 0, 0.7463], ["Mg", "8j", 0.245, 0.3293, 0.7475], ["Se", "2a", 0, 0, 0], ["S", "2d", 0, 0.5, 0.5], ["S", "4g", 0, 0.3336, 0], ["S", "4h", 0, 0.1667, 0.5]], "relaxed_in": "r²SCAN", "starting_structure": "a calculated one from the Alexandria database"}, "ground_state": {"method": "r²SCAN", "program": "dft", "energy_above_hull_meV_per_atom": 9, "magnetic_order": "none"}, "notes_on_the_results": {"notes": ["The bands are r²SCAN's, corrected by a fit to HSE06's own levels at 40 k-points. Near the edges the fit misses a point that is left out of it by about 2 meV, on average.", "The bands have a gap of 3.47 eV, against a gap of 3.17 eV in r²SCAN with spin–orbit coupling.", "Within 0.3 eV of their bottom, the conduction bands have minima at the zone-boundary point k = (0, 1, 0) (one valley) and at the zone-boundary point k = (0.5, 0.5, −0.5) (2 valleys). Here k is in the reciprocal axes of the conventional cell. Valleys with a barrier of under 15 meV between them count as one."], "on_the_method": {"known_error": "In our only tests with gaps over 1 eV in r²SCAN, on three oxides and TiCoSb, whose gaps reach 2.2 eV, it fell short of all 14 measured coefficients, typically by a third."}}, "run_times": {"this_property": ["r²SCAN+SOC single point with band energies, 7 runs (12 atoms, 36 k-points): from 11 s (bands at 10 k-points) to 63 s (bands at 131 k-points) on 16 vCPUs, summing to 3.5 min.", "Gaussian-process model of a hybrid's correction to the bands, 3 runs: 3 s each on 4 vCPUs (AMD EPYC), summing to 9 s.", "HSE06+SOC single point with band energies, 2 runs (12 atoms, 3×3×3 k-mesh, light settings): 2.0 min (bands at 12 k-points) and 2.0 min (bands at 18 k-points) on 16 vCPUs (AMD EPYC).", "BoltzTraP2, band interpolation and Boltzmann transport (12 atoms, 8 bands, 544 irreducible k-points): 9 s on 4 vCPUs (AMD EPYC).", "BoltzTraP2, band interpolation and search for valleys (12 atoms, 8 bands, 544 irreducible k-points): 6 s on 4 vCPUs (AMD EPYC).", "Together these used 2.0 vCPU-hours."]}}